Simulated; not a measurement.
{"formula": "LaGaSe2", "space_group": "Pmc2_1", "property": "relaxed structure and formation energy", "method": {"name": "r²SCAN+rVV10", "program": "dft"}, "notes": ["A learned potential took the relaxation's first steps, and DFT finished it. No distortion of lower symmetry was looked for, except any that an order of spins or orbitals brings, so the crystal may be unstable against one.", "The hull is built from a list of measured and predicted phases of these elements, in the same method. Most of those were relaxed by a learned potential and then loosely by DFT, which in a few left the potential's cell as it was.", "A label such as Se1 counts that element's sites, in the structure's order.", "The formation energy is relative to double hcp La, α-Ga and trigonal Se."], "caution": "Some of these results are doubtful; see the notes after them.", "structure": {"cell": {"a": 4.231, "b": 5.85, "c": 7.971}, "sites": [["La", "2a", 0, 0.1296, 0], ["Ga", "2b", 0.5, 0.4617, 0.1688], ["Se", "2a", 0, 0.374, 0.3599], ["Se", "2b", 0.5, 0.1204, 0.7198]], "relaxed_in": "r²SCAN+rVV10", "before_relaxation": {"source": "a calculated one from the Alexandria database", "space_group": "Pmc2_1", "cell": {"a": 4.308, "b": 5.875, "c": 7.97}, "sites": [["La", "2a", 0, 0.1278, 0], ["Ga", "2b", 0.5, 0.4661, 0.1617], ["Se", "2a", 0, 0.3764, 0.3599], ["Se", "2b", 0.5, 0.1129, 0.7225]]}}, "values": {"formation_energy_eV_per_atom": -1.605, "energy_above_hull_meV_per_atom": 37, "cohesive_energy_eV_per_atom": 4.77, "band_gap_eV": 0.81, "gap_is_direct": false, "least_direct_gap_eV": 1.39, "density_g_per_cm3": 6.17, "volume_Å3_per_atom": 24.66, "magnetic_order": "none", "dimensions_of_bonding": 3, "is_polar": true, "nearest_neighbours_Å": {"Ga–Se": 2.48, "La–Se": 3.08}, "neighbours": {"La": "7 Se at 3.08 to 3.21 Å and 2 Ga at 3.17 Å", "Ga": "3 Se (1 at 2.48 and 2 at 2.66 Å) and 2 La at 3.17 Å [GaSe₃, with angles of 96 and 106°]", "Se1": "2 Ga at 2.66 Å (106° apart) and 3 La (1 at 3.11, 1 at 3.15 and 1 at 3.21 Å)", "Se2": "1 Ga at 2.48 Å and 4 La (2 at 3.08 and 2 at 3.11 Å)"}, "lowest_mixture_of_other_formulas": [{"formula": "La2Se3", "space_group": "Pnma", "share_of_atoms": 0.625, "formation_energy_eV_per_atom": -2.356, "structure_is_by_analogy": true}, {"formula": "GaSe", "space_group": "R3m", "share_of_atoms": 0.25, "formation_energy_eV_per_atom": -0.676, "structure_is_from": "the Materials Project"}, {"formula": "Ga", "share_of_atoms": 0.125}], "energy_above_that_mixture_meV_per_atom": 37}, "notes_on_the_results": {"notes": ["Through its 7 Se, La shares faces with 2 La, edges with 2 La and 2 Ga, and corners with 8 La and 6 Ga. Through its 3 Se, Ga shares edges with 2 La, and corners with 6 La and 2 Ga (Ga–Se–Ga 106°).", "Another structure of this formula, one from Alexandria in space group Pm, lies 9 meV per atom below the crystal. That structure has a formation energy of −1.614 eV per atom and 24.6 Å³ per atom, and is listed with 4 atoms in its primitive cell. On its own mesh of k-points, that structure's gap is 0.9 eV in r²SCAN+rVV10 (a full calculation, which looks between those k-points, may find it up to 1 eV narrower, or closed).", "No moments survive from a start with parallel spins.", "The band gap is indirect, from the zone-boundary point k = (0.5, 0.5, 0) to a point near k = (0, 0.19, 0). The least direct gap lies at a point near k = (0, 0.2, 0). Here k is in the reciprocal axes of the conventional cell.", "At its size, the gap in r²SCAN+rVV10 is typically 20 to 40% too narrow, by our tests, and can be under half the real one."], "on_the_method": {"known_error": "On compounds with a large volume per atom in our tests, it missed measured formation enthalpies by 0.06 eV per atom and volumes by 1.7% on average. Its competing phases and elements may have used any of our builds. Put on one zero, their energies agreed within 0.13 meV per atom in nine of ten, but about one magnetic run in fifty ended in another state."}}, "run_times": {"relaxation_and_ground_state": ["The learned potential PET-MAD, first guess at the structure, which DFT may not use (8 atoms): 16 s on 4 vCPUs (Intel Xeon).", "r²SCAN+rVV10 single point, 3 runs (8 atoms): from 12 s (48 k-points, spin-polarised) to 29 s (200 k-points) on 4 vCPUs, summing to 57 s.", "r²SCAN+rVV10 relaxation (8 atoms, 96 k-points, 6 steps): 10 s on 16 vCPUs (Intel Xeon).", "r²SCAN+rVV10 single point with band energies (8 atoms, 120 k-points, bands at 140 k-points): 14 s on 16 vCPUs (Intel Xeon).", "r²SCAN+rVV10 single point with band energies, 2 runs (8 atoms, 120 k-points): 10 s (bands at 35 k-points) and 15 s (bands at 30 k-points) on 4 vCPUs (AMD EPYC).", "Together these used 13 vCPU-minutes."]}}